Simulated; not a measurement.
{"formula": "MgRh5Al4", "space_group": "P4/mmm", "property": "electric field gradients and quadrupole couplings", "method": {"name": "r²SCAN", "program": "dft", "known_error": "In our tests on 74 crystals, 83 quadrupole couplings of various elements lay typically 10% from the measured ones, and within 25% four times in five, though small ones can be far off."}, "notes": ["The gradients are for atoms at rest. Vzz is the tensor's principal value of largest size. A coupling is the size of eQVzz/h, for the isotope's tabulated quadrupole moment Q (Stone, IAEA, INDC(NDS)-0833, 2021). A site's number counts its element's sites in the structure's order."], "caution": "Some of these results are doubtful; see the notes after them.", "structure": {"cell": {"a": 2.989, "c": 15.079}, "sites": [["Mg", "1a", 0, 0, 0], ["Rh", "1d", 0.5, 0.5, 0.5], ["Rh", "2h", 0.5, 0.5, 0.1098], ["Rh", "2h", 0.5, 0.5, 0.3041], ["Al", "2g", 0, 0, 0.2011], ["Al", "2g", 0, 0, 0.4005]], "relaxed_in": "r²SCAN", "starting_structure": "a calculated one from the Open Quantum Materials Database"}, "values": {"sites": {"Mg": {"Vzz_1e21_V_per_m2": 0.19, "asymmetry": 0.0, "isotope": "25Mg", "quadrupole_coupling_size_MHz": 0.909, "highest_NQR_line_MHz": 0.273}, "Rh1": {"Vzz_1e21_V_per_m2": -2.39, "asymmetry": 0.0}, "Rh2": {"Vzz_1e21_V_per_m2": 3.23, "asymmetry": 0.0}, "Rh3": {"Vzz_1e21_V_per_m2": -1.7, "asymmetry": 0.0}, "Al1": {"Vzz_1e21_V_per_m2": -0.13, "asymmetry": 0.0, "Vzz_axis": "along c", "isotope": "27Al", "quadrupole_coupling_size_MHz": 0.459, "highest_NQR_line_MHz": 0.138}, "Al2": {"Vzz_1e21_V_per_m2": 0.03}}}, "ground_state": {"method": "r²SCAN", "program": "dft", "energy_above_hull_meV_per_atom": 13, "magnetic_order": "none"}, "notes_on_the_results": {"notes": ["At Al1, a coarser mesh of k-points changes the gradient by 11%.", "By Löwdin's projections, Al1's p orbital along the axis of Vzz holds 0.79 electrons, and the two across it 0.72 each on average; Al2's p orbital along the axis of Vzz holds 0.72 electrons, and the two across it 0.72 each on average. These counts move charge from anions to cations, so they compare only between sites with like neighbours, and to about 0.03 electron. In our tests an imbalance of under 0.2 electron followed the gradient poorly.", "At Mg, Rh1, Rh2 and Rh3, a coarser mesh of k-points may change the gradient by up to a quarter, or by 0.04 × 10²¹ V/m² where it is small.", "At Al2 the asymmetry comes out as 0.00, with Vzz along c, and 27Al's coupling and highest NQR line as 0.103 and 0.031 MHz. Only Vzz is given as a value, and it shows only that the gradient is near zero, since in a metal so small a one may be mostly the k-mesh's noise."]}, "run_times": {"this_property": ["r²SCAN single point with electric field gradients (10 atoms, 2,888 k-points): 11 s on 16 vCPUs (AMD EPYC).", "r²SCAN single point with electric field gradients (10 atoms, 1,350 k-points): 23 s on 4 vCPUs (AMD EPYC).", "r²SCAN single point (10 atoms, 676 k-points): 20 s on 4 vCPUs (AMD EPYC).", "Together these used 5.8 vCPU-minutes."]}}